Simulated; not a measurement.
{"formula": "NbRuSb", "space_group": "F-43m", "property": "lattice thermal conductivity", "of": {"temperature_K": 300}, "method": {"name": "the phonons' Boltzmann equation with three-phonon, four-phonon and isotope scattering, and wave-like tunnelling between branches, on forces from r²SCAN", "program": "The DFT code, phono3py 4.13 and FourPhonon 1.3, with our own scripts for the force constants", "known_error": "In our test of r²SCAN near 300 K on 44 crystals that are bonded in three dimensions, it lay typically 13% above single crystals' measured values and 50% above polycrystals', and one in ten was off by a factor of 2."}, "notes": ["The crystal is taken as perfectly ordered, and any mixing of its elements on one kind of site, as in a solid solution, would usually lower the conductivity, and greatly if their masses differ widely.", "The conductivity is a mean over directions, for the perfect lattice as it is at 0 K, whether or not that survives to this temperature.", "The force constants were fitted to the forces in 78 randomly displaced supercells, with Born charges found by perturbation theory with r²SCAN.", "The strongest bonds set the cubic forces' share, which says little of a loosely held atom.", "The carriers' medians are weighted by the heat that each mode carries, and that of the free path needn't be the product of the other two. These medians follow whichever modes still carry the heat, so more scattering can raise them.", "Branches are counted from the lowest at each wavevector.", "The phonons' mesh has 4,913 wavevectors, and a listed mode's share of the heat is that of all its equivalent wavevectors together. The modes nearest Γ also stand for the longer waves that the mesh misses, so their shares, and those of the lowest frequencies, depend on the mesh.", "The grains' walls are taken to scatter every phonon.", "Wavevectors q are in the reciprocal axes of the conventional cell.", "The values leave out spin–orbit coupling."], "caution": "The crystal's structure or ground state is in some doubt; see the notes after the results.", "structure": {"cell": {"a": 6.162}, "sites": [["Nb", "4a", 0, 0, 0], ["Ru", "4c", 0.25, 0.25, 0.25], ["Sb", "4b", 0.5, 0.5, 0.5]], "relaxed_in": "r²SCAN", "starting_structure": "a calculated one from the Materials Project"}, "values": {"conductivity_W_per_m_K": 23, "isotopically_pure_conductivity_W_per_m_K": 24, "conductivity_in_100_nm_grains_W_per_m_K": 13, "frequency_below_which_heat_is_carried_in_100_nm_grains_cm-1": {"50%": 107, "90%": 199}, "percent_of_heat_by_the_lowest_three_branches_in_100_nm_grains": 78, "lattice_thermal_diffusivity_mm2_per_s": 12, "isochoric_heat_capacity_MJ_per_m3_K": 1.99, "heat_carriers": {"median_free_path_nm": 68, "median_speed_km_per_s": 2.8, "median_lifetime_ps": 18, "percent_of_heat_capacity_that_carries_half_the_heat": 3.2}, "frequency_below_which_heat_is_carried_cm-1": {"50%": 85, "90%": 181}, "percent_of_heat_by_frequency_cm-1": {"0 to 25": 7, "25 to 50": 20, "50 to 75": 16, "75 to 100": 16, "100 to 125": 15, "125 to 150": 10, "150 to 175": 4, "175 to 200": 6, "200 to 225": 2, "over 225": 4}, "percent_of_heat_by_branch": {"1": 23, "2": 28, "3": 35, "4": 5, "5": 3, "6": 2, "7 to 9": 4}, "modes_that_carry_the_most_heat": [{"branch": 3, "at": "q = (1/17, 1/17, 1/17)", "equivalent_wavevectors": 8, "frequency_cm-1": 31, "speed_km_per_s": 5.5, "lifetime_ps": 180, "percent_of_heat": 4.8}, {"branch": 3, "at": "q = (3/17, 1/17, 1/17)", "equivalent_wavevectors": 24, "frequency_cm-1": 58, "speed_km_per_s": 5.4, "lifetime_ps": 51, "percent_of_heat": 2.8}, {"branch": 3, "at": "q = (2/17, 0, 0)", "equivalent_wavevectors": 6, "frequency_cm-1": 36, "speed_km_per_s": 5.5, "lifetime_ps": 120, "percent_of_heat": 2.3}, {"branch": 1, "at": "q = (1/17, 1/17, 1/17)", "equivalent_wavevectors": 8, "frequency_cm-1": 16, "speed_km_per_s": 2.9, "lifetime_ps": 280, "percent_of_heat": 2.0}, {"branch": 2, "at": "q = (1/17, 1/17, 1/17)", "equivalent_wavevectors": 8, "frequency_cm-1": 16, "speed_km_per_s": 2.9, "lifetime_ps": 280, "percent_of_heat": 2.0}, {"branch": 3, "at": "q = (2/17, 2/17, 0)", "equivalent_wavevectors": 12, "frequency_cm-1": 50, "speed_km_per_s": 5.4, "lifetime_ps": 57, "percent_of_heat": 1.7}, {"branch": 2, "at": "q = (2/17, 0, 0)", "equivalent_wavevectors": 6, "frequency_cm-1": 18, "speed_km_per_s": 2.8, "lifetime_ps": 270, "percent_of_heat": 1.4}, {"branch": 1, "at": "q = (2/17, 0, 0)", "equivalent_wavevectors": 6, "frequency_cm-1": 18, "speed_km_per_s": 2.8, "lifetime_ps": 270, "percent_of_heat": 1.4}], "heat_capacity_weighted_anharmonic_linewidth_percent_of_frequency": 0.34, "cubic_forces_at_classical_thermal_displacements_percent_of_harmonic": 12, "four_phonon_percent_of_heat_carrying_phonons_scattering": 4, "tunnelling_percent_of_conductivity": 0}, "ground_state": {"method": "r²SCAN", "program": "dft", "energy_above_hull_meV_per_atom": 0, "magnetic_order": "none"}, "notes_on_the_results": {"notes": ["The conductivity would be 4% higher without four-phonon scattering, and 2% lower in the relaxation-time approximation.", "Our own correction for the longest sound waves, which phono3py's mesh samples poorly, gives 7% of the conductivity.", "By the fitted force constants, the lowest optical mode at Γ is 188 cm⁻¹, with 58% of its kinetic energy on Nb and 42% on Sb; and the lowest mode of the waves that double the cell, at X, is 107 cm⁻¹, moving the atoms mostly across the wavevector, with 58% of its kinetic energy on Sb, 28% on Ru and 15% on Nb.", "A separate calculation of its harmonic spectrum, by frozen waves, found no imaginary mode at its own wavevectors.", "The remaining notes are on the crystal's structure and ground state.", "Without spin–orbit coupling, a narrow gap in r²SCAN of a compound of Sb, Te, Hg or Tl can be too wide as well as too narrow."]}, "run_times": {"this_property": ["Drawing of randomly displaced supercells: 1 s on 4 vCPUs (AMD EPYC).", "r²SCAN single point, 76 runs: from 17 s (18 atoms, 18 k-points) to 45 s (30 atoms, 16 k-points) on 4 vCPUs (AMD EPYC), summing to 34 min.", "r²SCAN single point, 6 runs (30 atoms): from 12 s (18 k-points) to 29 s (36 k-points) on 16 vCPUs (AMD EPYC), summing to 1.9 min.", "r²SCAN DFPT permittivity and Born charges with their ground state (3 atoms, 6×6×6 k-mesh, further k-points of its own for the field's response): 10 s on 4 vCPUs (AMD EPYC).", "phono3py and FourPhonon, phonon Boltzmann transport with three-phonon scattering and randomly sampled four-phonon processes, after a fit of force constants to given forces (3 atoms, 4,913 three-phonon q-points): 90 s on 16 vCPUs (AMD EPYC).", "Together these used 3.2 vCPU-hours."]}}